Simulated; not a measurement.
{"formula": "ZrCr2", "space_group": "Fd-3m", "property": "the elastic constants, and the bulk, shear and Young's moduli", "method": {"name": "small strains, starting from the crystal as relaxed in PBEsol", "program": "our DFT code", "run_in": "PBEsol", "as_run": ["Our DFT code strained the relaxed crystal, in PBEsol."], "in_general": "The cell is strained slightly along each independent direction, its atoms are relaxed, and the elastic constants are read from the stresses, in the ground state's own method and magnetic order. The moduli are Hill's means for a dense polycrystal at 0 K. They say how a perfect crystal gives at first, and nothing of when it yields or breaks. Our DFT code, VASP or ABINIT gives the forces and stresses, and our own scripts fit the constants to them. Outside our DFT code they also relax the atoms, and they correct VASP's stress for its cutoff."}, "notes": ["Our DFT code strained the relaxed crystal, in PBEsol."], "values": {"bulk_modulus_in_GPa": 194, "shear_modulus_in_GPa": 56, "Young's_modulus_in_GPa": 154}, "structure": {"origin_choice": 2, "cell": {"a": 7.051}, "sites": [["Zr", "8a", 0.125, 0.125, 0.125], ["Cr", "16d", 0.5, 0.5, 0.5]], "relaxed_in": "PBEsol", "starting_structure": "a measured one from the Crystallography Open Database"}, "notes_on_the_results": {"notes": ["Elastic constants in GPa (atoms relaxed under strains of about 2%): C₁₁ = 265, C₁₂ = 159, C₄₄ = 58.9.", "A polycrystal, by Hill's mean: bulk modulus 194 GPa, shear modulus 56.5 GPa, Young's modulus 154 GPa, Poisson's ratio 0.37."]}, "run_times": {"this_calculation": ["Our DFT code, PBEsol relaxation in a fixed cell for the elastic constants, 2 runs (6 atoms, 14×14×14 k-mesh, 3 steps): 17 to 21 s each on 16 vCPUs (AMD EPYC)."]}}